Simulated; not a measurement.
{"formula": "C16H20N6O8Zn", "space_group": "P-1", "property": "refractive index and optical absorption", "method": {"name": "r²SCAN+rVV10 by independent particles, moved to HSE06's gap, without excitons, local fields, phonons or spin–orbit coupling", "program": "dft", "known_error": "In our tests on three crystals of molecules or rare-gas atoms the refractive index was 6 to 9% too high, partly because their relaxed cells are denser than the measured ones."}, "notes": ["Local fields, which are strong in a molecule or a molecular ion, would lower the index most along its bonds, and can halve the birefringence, though they hardly changed a carbonate's.", "The onsets rest on HSE06's gap, which is too narrow in such crystals, and leave out excitons, which lower a real edge and so take back much of that error, or reverse it. In our two tests, that gap lay 0.3 and 0.4 eV above the measured edge of absorption.", "Coordinates of k are in the reciprocal axes of the conventional cell.", "The remaining notes are on the crystal's structure and ground state.", "In a crystal of molecules, the gap in r²SCAN+rVV10 was typically 35 to 45% narrower than by G₀W₀ in our tests."], "structure": {"cell": {"a": 7.399, "b": 7.495, "c": 8.619, "alpha": 84.87, "beta": 72.45, "gamma": 69.47}, "sites": [["Zn", "1a", 0, 0, 0], ["C", "2i", 0.0621, 0.2422, 0.4399], ["C", "2i", 0.1059, 0.6549, 0.4416], ["C", "2i", 0.1376, 0.7126, 0.2788], ["C", "2i", 0.15, 0.0225, 0.6475], ["C", "2i", 0.1942, 0.0753, 0.4847], ["C", "2i", 0.2753, 0.8411, 0.6953], ["C", "2i", 0.3144, 0.5955, 0.1508], ["C", "2i", 0.3702, 0.9512, 0.3691], ["O", "2i", 0.1762, 0.4509, 0.7978], ["O", "2i", 0.224, 0.7886, 0.8442], ["O", "2i", 0.2189, 0.1317, 0.0017], ["O", "2i", 0.4244, 0.9881, 0.22], ["N", "2i", 0.0106, 0.872, 0.2358], ["N", "2i", 0.4339, 0.7295, 0.5872], ["N", "2i", 0.4743, 0.7902, 0.4305], ["H", "2i", 0.0898, 0.2884, 0.3147], ["H", "2i", 0.1651, 0.3725, 0.894], ["H", "2i", 0.1959, 0.5647, 0.8277], ["H", "2i", 0.217, 0.5285, 0.4705], ["H", "2i", 0.2701, 0.0935, 0.0972], ["H", "2i", 0.2653, 0.5114, 0.0849], ["H", "2i", 0.3793, 0.6852, 0.0616], ["H", "2i", 0.3447, 0.0865, 0.9105], ["H", "2i", 0.4013, 0.3046, 0.6494], ["H", "2i", 0.4267, 0.4968, 0.2041]], "relaxed_in": "r²SCAN+rVV10", "starting_structure": "a measured one from the Crystallography Open Database"}, "values": {"refractive_index_at_long_wavelengths": 1.83, "electronic_permittivity": 3.36, "refractive_index_at_589_nm": 1.91, "refractive_index_at_589_nm_by_polarisation": {"at 33° from a": 1.56, "at 48° from c": 2.02, "at 53° from c": 2.09}, "birefringence_at_long_wavelengths": 0.453, "birefringence_at_589_nm": 0.536, "abbe_number": 13, "onset_of_direct_absorption_at_1_per_μm_eV": 3.17, "onset_above_band_gap_eV": 0.05, "onset_of_direct_absorption_at_10_per_μm_eV": 3.29, "direct_absorption_at_589_nm_per_μm": 0, "efficiency_of_an_ideal_solar_cell_0.5_μm_thick_by_direct_absorption_percent": 3.0}, "ground_state": {"method": "r²SCAN+rVV10", "program": "dft", "energy_above_hull_meV_per_atom": 169, "magnetic_order": "none"}, "notes_on_the_results": {"notes": ["Every transition is moved up by 0.86 eV, which makes the least direct gap 3.17 eV, as in HSE06. The band gap in HSE06 is 3.11 eV, and without phonons nothing is absorbed between the two.", "The transition across r²SCAN+rVV10's least direct gap, at a point near k = (0.57, 0.12, 0.18), is weak: its Kane energy 2|p|²/m is 0.20 eV, as a mean over polarisations. The first transition at that point whose mean Kane energy is 1 eV or more lies 1.93 eV higher.", "Some polarisation reaches 1 per μm at 3.17 eV, and at 3.68 eV all of them do, a spread of 0.52 eV. The first polarisation lies at 50° from c and the last at 25° from b, 79° apart.", "Up to 10 eV, the mean ε₂, smoothed by 0.1 eV, has peaks of 2.0 at 3.8 eV, 3.7 at 5.1 eV, 5.1 at 6.1 eV and 1.3 at 8.4 eV.", "Sunlight (AM1.5G) offers 1.3 mA/cm² above the band gap of 3.11 eV, of which a film 500 nm thick on a mirror, with no reflection at its front, absorbs 1.1 by direct transitions. With only the radiative loss of a perfect absorber with that gap, a film's efficiency would be 3.0%.", "The remaining notes are on the crystal's structure and ground state.", "Its volume ends 7% smaller than in the measured structure from which it began. The calculation leaves out thermal and zero-point expansion."]}, "run_times": {"this_property": ["HSE06 single point with band energies (51 atoms, 3×3×3 k-mesh, bands at 8 k-points): 43 s on 32 vCPUs (Intel Xeon).", "r²SCAN+rVV10 single point with independent-particle optics (51 atoms, 48 k-points, 199 bands, k·p interpolation between the k-points): 67 s on 16 vCPUs (Intel Xeon).", "r²SCAN+rVV10 single point with independent-particle optics (51 atoms, 48 k-points, 1 k-point for the optics, 64 empty bands): 32 s on 16 vCPUs (AMD EPYC).", "Together these used 49 vCPU-minutes."]}}